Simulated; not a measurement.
{"formula": "Rb2AcSbTe4", "space_group": "P2/m", "property": "Mössbauer parameters", "of": {"nucleus": "121Sb"}, "method": {"name": "r²SCAN+rVV10", "program": "dft", "known_error": "In our tests its isomer shifts missed 16 measured ones by 0.5 mm/s on average, and its quadrupole couplings missed 83 measured ones of various elements, three of them Sb's, by 10% in the median."}, "notes": ["The parameters are for atoms at rest. Velocities are for the γ ray of 37.13 keV. The coupling is eQVzz, for the ground level's tabulated quadrupole moment Q of −543 mb (Stone, IAEA, INDC(NDS)-0833, 2021).", "The isomer shift is against InSb, from the density at the nucleus by a straight line that is fitted to the measured shifts of 16 sites. In our tests that line put InSb itself at +0.47 mm/s, and not at zero. How well it ranks similar crystals hasn't been tested.", "Spin–orbit coupling is left out, which can move the gradients at and beside Sb and Te. In our tests it moved some heavy elements' by next to nothing, and Bi's in Bi₂Se₃ by over half.", "The remaining notes are on the crystal's structure and ground state.", "The gap in r²SCAN+rVV10 is typically 20 to 30% too narrow, by our tests.", "With spin–orbit coupling a gap in r²SCAN+rVV10 is usually too narrow, so it needn't be nearer the real one than the gap without."], "structure": {"cell": {"a": 8.13, "b": 4.673, "c": 8.874, "beta": 107.66}, "sites": [["Rb", "1a", 0, 0, 0], ["Rb", "1e", 0.5, 0.5, 0], ["Ac", "1f", 0, 0.5, 0.5], ["Sb", "1g", 0.5, 0, 0.5], ["Te", "2m", 0.2547, 0, 0.7124], ["Te", "2n", 0.2819, 0.5, 0.2967]], "relaxed_in": "r²SCAN+rVV10", "starting_structure": "a calculated one from the Alexandria database"}, "values": {"sites": {"Sb": {"isomer_shift_mm_per_s": -7.24, "quadrupole_coupling_mm_per_s": 1.18, "Vzz_1e21_V_per_m2": -2.7, "asymmetry": 0.69, "Vzz_axis": "at 63° to its shortest bond (to Te)"}}}, "ground_state": {"method": "r²SCAN+rVV10", "program": "dft", "energy_above_hull_meV_per_atom": 29, "magnetic_order": "none"}, "notes_on_the_results": {"notes": ["By Löwdin's projections, Sb's valence shell holds 1.96 s and 2.54 p electrons, of which the p orbital along the axis of Vzz holds 0.87 electrons, and the two across it 0.83 each on average. These counts move charge from anions to cations, so they compare only between sites with like neighbours, and to about 0.03 electron. In our tests an imbalance of under 0.2 electron followed the gradient poorly. In a few test crystals an s electron was worth about −19 mm/s of shift, and a p electron +1."]}, "run_times": {"this_property": ["r²SCAN+rVV10 single point with electric field gradients (8 atoms, 120 k-points): 39 s on 4 vCPUs (Intel Xeon).", "r²SCAN+rVV10 single point (8 atoms, 120 k-points): 75 s on 4 vCPUs (Intel Xeon).", "Together these used 7.6 vCPU-minutes."]}}